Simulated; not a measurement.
{"material": "amorphous Zr₀.₈Al₀.₂O₁.₉ on GaN", "family": "amorphous insulators on GaN and silicon carbide", "design": {"channel": "GaN", "host": "Zr", "guest": "Al", "share": 0.2, "nitrogen": 0}, "what": "one periodic stack of amorphous Zr₀.₈Al₀.₂O₁.₉ and GaN(0001), with two interfaces", "formula": "Al8Ga120Zr32H18N120O85", "method": "Quenched from the melt with the learned potential PET-MAD, and partly relaxed in r²SCAN with the channel's inner planes held. The barriers use this stack's line-up, HSE06 edges for the channel, and dielectric-dependent PBE0 edges for the vibrating glass. The channel is two mirrored halves, whose backs are capped with hydrogen and face each other across a gap.", "check_against_measurements": {"summary": "Barriers for holes were compared with 18 photoemission values from three groups, mostly of simple oxides on GaN. A change of insulator within one group's values was 0.63 eV off, against 1.03 eV for predicting no change, but among the metal oxides alone it was hardly better than predicting no change. Barriers for electrons failed the same check (1.6 eV off, no better than no change), and oxynitrides, the interface's own dipole and the other properties are unchecked.", "properties": {"barrier for holes": {"bar": "missed, with an error in a change of 0.63 eV, where 0.5 was allowed and predicting no change gives 1.03", "least_change_taken_as_resolved": "0.65 eV"}}, "failed": {"barrier for electrons": "an error in a change of 1.63 eV, against a bar of 0.50 and 1.60 for predicting no change"}}, "known_limit": "Against 12 measured cases on GaN and SiC, ten of this method's conduction edges were within about 0.8 eV, as often high as low. MgO's was about 3 eV too low, and that of an oxide of Al and Ti 1.5 eV too high. So a change in the barrier for electrons between insulators was no better than predicting none.", "caveats": ["By our own rule, a cell is partly crystallised if its cations' strongest Bragg peak is over half a perfect crystal's. Glassy ones have 0.15 to 0.4 of it, and some lie between.", "The hybrid's gaps of these glasses can miss those of real films by about 2 eV either way. Silica's is 9.9 eV against a measured 8.9 (Afanas'ev and Stesmans, 2000), and MgO's barriers on GaN are 2.3 eV for holes and 0.1 for electrons, against a measured 1.2 and 2.8 (Supardan and colleagues, 2019)."], "against_photoemission": "This very pair wasn't compared. In the check's ZrO₂ on GaN, the insulator's conduction edge over the channel's valence edge is 0.32 eV below one group's measured value, and the barrier for holes is 0.75 eV above one group's measured value. This design may miss by another amount.", "quench_ps": 13.8, "partly_crystallised": false, "strongest_bragg_peak_of_the_cations": 0.201, "barriers_ev": {"electrons": 1.796, "holes": 0.848}, "r2scan_gap_at_one_k_point_ev": 2.007, "largest_force_left_ev_angstrom": 0.162, "structure_from_learned_potential": {"lattice_angstrom": [[9.567, 5.524, 0.0], [-9.567, 5.524, 0.0], [0.0, 0.0, 47.084]], "sites_fractional": [["Ga", 0.9979, 0.4997, 0.5934], ["Ga", 0.1655, 0.8283, 0.5958], ["Ga", 0.9969, 0.9925, 0.5994], ["Ga", 0.1655, 0.3308, 0.59], ["Ga", 0.3344, 0.6672, 0.5939], ["Ga", 0.335, 0.1629, 0.5957], ["Ga", 0.5002, 0.4946, 0.5971], ["Ga", 0.6654, 0.8315, 0.5967], ["Ga", 0.5038, 0.9997, 0.5933], ["Ga", 0.6657, 0.3314, 0.5956], ["Ga", 0.8354, 0.6658, 0.5982], ["Ga", 0.832, 0.1626, 0.5982], ["N", 0.1678, 0.6645, 0.581], ["N", 0.3327, 0.9963, 0.5818], ["N", 0.1649, 0.1624, 0.5838], ["N", 0.3346, 0.497, 0.5823], ["N", 0.5013, 0.831, 0.581], ["N", 0.498, 0.3312, 0.582], ["N", 0.6656, 0.6636, 0.5842], ["N", 0.834, 0.9964, 0.5833], ["N", 0.6704, 0.1683, 0.5817], ["N", 0.83, 0.4993, 0.5815], ["N", 0.9999, 0.83, 0.5826], ["N", 0.9978, 0.3294, 0.5827], ["Ga", 0.1669, 0.6671, 0.5401], ["Ga", 0.3329, 0.9988, 0.5406], ["Ga", 0.1658, 0.1637, 0.5409], ["Ga", 0.3352, 0.5007, 0.5401], ["Ga", 0.501, 0.8333, 0.5401], ["Ga", 0.5, 0.333, 0.5408], ["Ga", 0.6673, 0.6663, 0.5417], ["Ga", 0.8335, 0.9993, 0.5418], ["Ga", 0.6677, 0.1675, 0.5407], ["Ga", 0.8321, 0.5005, 0.5407], ["Ga", 0.9995, 0.8326, 0.5414], ["Ga", 0.9976, 0.3321, 0.5403], ["N", 0.0, 0.5, 0.5271], ["N", 0.1667, 0.8333, 0.5271], ["N", 0.0, 0.0, 0.5271], ["N", 0.1667, 0.3333, 0.5271], ["N", 0.3333, 0.6667, 0.5271], ["N", 0.3333, 0.1667, 0.5271], ["N", 0.5, 0.5, 0.5271], ["N", 0.6667, 0.8333, 0.5271], ["N", 0.5, 0.0, 0.5271], ["N", 0.6667, 0.3333, 0.5271], ["N", 0.8333, 0.6667, 0.5271], ["N", 0.8333, 0.1667, 0.5271], ["Ga", 0.0, 0.5, 0.4856], ["Ga", 0.1667, 0.8333, 0.4856], ["Ga", 0.0, 0.0, 0.4856], ["Ga", 0.1667, 0.3333, 0.4856], ["Ga", 0.3333, 0.6667, 0.4856], ["Ga", 0.3333, 0.1667, 0.4856], ["Ga", 0.5, 0.5, 0.4856], ["Ga", 0.6667, 0.8333, 0.4856], ["Ga", 0.5, 0.0, 0.4856], ["Ga", 0.6667, 0.3333, 0.4856], ["Ga", 0.8333, 0.6667, 0.4856], ["Ga", 0.8333, 0.1667, 0.4856], ["N", 0.1667, 0.6667, 0.472], ["N", 0.3333, 1.0, 0.472], ["N", 0.1667, 0.1667, 0.472], ["N", 0.3333, 0.5, 0.472], ["N", 0.5, 0.8333, 0.472], ["N", 0.5, 0.3333, 0.472], ["N", 0.6667, 0.6667, 0.472], ["N", 0.8333, 1.0, 0.472], ["N", 0.6667, 0.1667, 0.472], ["N", 0.8333, 0.5, 0.472], ["N", 0.0, 0.8333, 0.472], ["N", 1.0, 0.3333, 0.472], ["Ga", 0.1667, 0.6667, 0.4304], ["Ga", 0.3333, 1.0, 0.4304], ["Ga", 0.1667, 0.1667, 0.4304], ["Ga", 0.3333, 0.5, 0.4304], ["Ga", 0.5, 0.8333, 0.4304], ["Ga", 0.5, 0.3333, 0.4304], ["Ga", 0.6667, 0.6667, 0.4304], ["Ga", 0.8333, 1.0, 0.4304], ["Ga", 0.6667, 0.1667, 0.4304], ["Ga", 0.8333, 0.5, 0.4304], ["Ga", 0.0, 0.8333, 0.4304], ["Ga", 1.0, 0.3333, 0.4304], ["N", 0.0, 0.5, 0.4168], ["N", 0.1667, 0.8333, 0.4168], ["N", 0.0, 0.0, 0.4168], ["N", 0.1667, 0.3333, 0.4168], ["N", 0.3333, 0.6667, 0.4168], ["N", 0.3333, 0.1667, 0.4168], ["N", 0.5, 0.5, 0.4168], ["N", 0.6667, 0.8333, 0.4168], ["N", 0.5, 0.0, 0.4168], ["N", 0.6667, 0.3333, 0.4168], ["N", 0.8333, 0.6667, 0.4168], ["N", 0.8333, 0.1667, 0.4168], ["Ga", 0.0, 0.5, 0.3753], ["Ga", 0.1667, 0.8333, 0.3753], ["Ga", 0.0, 0.0, 0.3753], ["Ga", 0.1667, 0.3333, 0.3753], ["Ga", 0.3333, 0.6667, 0.3753], ["Ga", 0.3333, 0.1667, 0.3753], ["Ga", 0.5, 0.5, 0.3753], ["Ga", 0.6667, 0.8333, 0.3753], ["Ga", 0.5, 0.0, 0.3753], ["Ga", 0.6667, 0.3333, 0.3753], ["Ga", 0.8333, 0.6667, 0.3753], ["Ga", 0.8333, 0.1667, 0.3753], ["N", 0.1667, 0.6667, 0.3617], ["N", 0.3333, 1.0, 0.3617], ["N", 0.1667, 0.1667, 0.3617], ["N", 0.3333, 0.5, 0.3617], ["N", 0.5, 0.8333, 0.3617], ["N", 0.5, 0.3333, 0.3617], ["N", 0.6667, 0.6667, 0.3617], ["N", 0.8333, 1.0, 0.3617], ["N", 0.6667, 0.1667, 0.3617], ["N", 0.8333, 0.5, 0.3617], ["N", 0.0, 0.8333, 0.3617], ["N", 1.0, 0.3333, 0.3617], ["H", 0.3333, 1.0, 0.34], ["H", 0.1667, 0.1667, 0.34], ["H", 0.3333, 0.5, 0.34], ["H", 0.5, 0.8333, 0.34], ["H", 0.6667, 0.6667, 0.34], ["H", 0.6667, 0.1667, 0.34], ["H", 0.8333, 0.5, 0.34], ["H", 0.0, 0.8333, 0.34], ["H", 1.0, 0.3333, 0.34], ["Ga", 0.9962, 0.4956, 0.0008], ["Ga", 0.1721, 0.8342, 0.0024], ["Ga", 0.999, 0.9968, 0.0007], ["Ga", 0.1655, 0.3312, 0.999], ["Ga", 0.3272, 0.6606, 0.0016], ["Ga", 0.3337, 0.1685, 0.9991], ["Ga", 0.4993, 0.4966, 0.9984], ["Ga", 0.6632, 0.8336, 0.9988], ["Ga", 0.4952, 0.9973, 0.9992], ["Ga", 0.6656, 0.3362, 0.0012], ["Ga", 0.8361, 0.6633, 0.9982], ["Ga", 0.8368, 0.167, 0.002], ["N", 0.163, 0.6633, 0.0143], ["N", 0.3361, 0.0041, 0.014], ["N", 0.1648, 0.1645, 0.0133], ["N", 0.3329, 0.4958, 0.0135], ["N", 0.4953, 0.8315, 0.0134], ["N", 0.4982, 0.3339, 0.0141], ["N", 0.6683, 0.6664, 0.0112], ["N", 0.8311, 0.9955, 0.0137], ["N", 0.6649, 0.1648, 0.0124], ["N", 0.8346, 0.5011, 0.0147], ["N", 0.0004, 0.8309, 0.0135], ["N", 0.0017, 0.3329, 0.0144], ["Ga", 0.1661, 0.6659, 0.0556], ["Ga", 0.3346, 0.0016, 0.0553], ["Ga", 0.1667, 0.1667, 0.0547], ["Ga", 0.3333, 0.4986, 0.0549], ["Ga", 0.4998, 0.8334, 0.0549], ["Ga", 0.4995, 0.3337, 0.0551], ["Ga", 0.6669, 0.6663, 0.054], ["Ga", 0.833, 0.9987, 0.0552], ["Ga", 0.6659, 0.1662, 0.0548], ["Ga", 0.8338, 0.5008, 0.0555], ["Ga", 0.9993, 0.8324, 0.055], ["Ga", 0.0009, 0.3338, 0.0555], ["N", 0.0, 0.5, 0.0688], ["N", 0.1667, 0.8333, 0.0688], ["N", 0.0, 0.0, 0.0688], ["N", 0.1667, 0.3333, 0.0688], ["N", 0.3333, 0.6667, 0.0688], ["N", 0.3333, 0.1667, 0.0688], ["N", 0.5, 0.5, 0.0688], ["N", 0.6667, 0.8333, 0.0688], ["N", 0.5, 0.0, 0.0688], ["N", 0.6667, 0.3333, 0.0688], ["N", 0.8333, 0.6667, 0.0688], ["N", 0.8333, 0.1667, 0.0688], ["Ga", 0.0, 0.5, 0.1103], ["Ga", 0.1667, 0.8333, 0.1103], ["Ga", 0.0, 0.0, 0.1103], ["Ga", 0.1667, 0.3333, 0.1103], ["Ga", 0.3333, 0.6667, 0.1103], ["Ga", 0.3333, 0.1667, 0.1103], ["Ga", 0.5, 0.5, 0.1103], ["Ga", 0.6667, 0.8333, 0.1103], ["Ga", 0.5, 0.0, 0.1103], ["Ga", 0.6667, 0.3333, 0.1103], ["Ga", 0.8333, 0.6667, 0.1103], ["Ga", 0.8333, 0.1667, 0.1103], ["N", 0.1667, 0.6667, 0.1239], ["N", 0.3333, 1.0, 0.1239], ["N", 0.1667, 0.1667, 0.1239], ["N", 0.3333, 0.5, 0.1239], ["N", 0.5, 0.8333, 0.1239], ["N", 0.5, 0.3333, 0.1239], ["N", 0.6667, 0.6667, 0.1239], ["N", 0.8333, 1.0, 0.1239], ["N", 0.6667, 0.1667, 0.1239], ["N", 0.8333, 0.5, 0.1239], ["N", 0.0, 0.8333, 0.1239], ["N", 1.0, 0.3333, 0.1239], ["Ga", 0.1667, 0.6667, 0.1655], ["Ga", 0.3333, 1.0, 0.1655], ["Ga", 0.1667, 0.1667, 0.1655], ["Ga", 0.3333, 0.5, 0.1655], ["Ga", 0.5, 0.8333, 0.1655], ["Ga", 0.5, 0.3333, 0.1655], ["Ga", 0.6667, 0.6667, 0.1655], ["Ga", 0.8333, 1.0, 0.1655], ["Ga", 0.6667, 0.1667, 0.1655], ["Ga", 0.8333, 0.5, 0.1655], ["Ga", 0.0, 0.8333, 0.1655], ["Ga", 1.0, 0.3333, 0.1655], ["N", 0.0, 0.5, 0.1791], ["N", 0.1667, 0.8333, 0.1791], ["N", 0.0, 0.0, 0.1791], ["N", 0.1667, 0.3333, 0.1791], ["N", 0.3333, 0.6667, 0.1791], ["N", 0.3333, 0.1667, 0.1791], ["N", 0.5, 0.5, 0.1791], ["N", 0.6667, 0.8333, 0.1791], ["N", 0.5, 0.0, 0.1791], ["N", 0.6667, 0.3333, 0.1791], ["N", 0.8333, 0.6667, 0.1791], ["N", 0.8333, 0.1667, 0.1791], ["Ga", 0.0, 0.5, 0.2206], ["Ga", 0.1667, 0.8333, 0.2206], ["Ga", 0.0, 0.0, 0.2206], ["Ga", 0.1667, 0.3333, 0.2206], ["Ga", 0.3333, 0.6667, 0.2206], ["Ga", 0.3333, 0.1667, 0.2206], ["Ga", 0.5, 0.5, 0.2206], ["Ga", 0.6667, 0.8333, 0.2206], ["Ga", 0.5, 0.0, 0.2206], ["Ga", 0.6667, 0.3333, 0.2206], ["Ga", 0.8333, 0.6667, 0.2206], ["Ga", 0.8333, 0.1667, 0.2206], ["N", 0.1667, 0.6667, 0.2342], ["N", 0.3333, 1.0, 0.2342], ["N", 0.1667, 0.1667, 0.2342], ["N", 0.3333, 0.5, 0.2342], ["N", 0.5, 0.8333, 0.2342], ["N", 0.5, 0.3333, 0.2342], ["N", 0.6667, 0.6667, 0.2342], ["N", 0.8333, 1.0, 0.2342], ["N", 0.6667, 0.1667, 0.2342], ["N", 0.8333, 0.5, 0.2342], ["N", 0.0, 0.8333, 0.2342], ["N", 1.0, 0.3333, 0.2342], ["H", 0.3333, 1.0, 0.2559], ["H", 0.1667, 0.1667, 0.2559], ["H", 0.3333, 0.5, 0.2559], ["H", 0.5, 0.8333, 0.2559], ["H", 0.6667, 0.6667, 0.2559], ["H", 0.6667, 0.1667, 0.2559], ["H", 0.8333, 0.5, 0.2559], ["H", 0.0, 0.8333, 0.2559], ["H", 1.0, 0.3333, 0.2559], ["Zr", 0.1709, 0.6195, 0.6609], ["O", 0.9747, 0.184, 0.7769], ["O", 0.9751, 0.345, 0.8239], ["O", 0.4241, 0.5133, 0.7311], ["Zr", 0.8326, 0.4936, 0.6576], ["O", 0.4116, 0.9796, 0.7352], ["O", 0.6446, 0.9426, 0.7419], ["O", 0.6846, 0.387, 0.9643], ["O", 0.5631, 0.7288, 0.8995], ["O", 0.15, 0.4947, 0.8659], ["O", 0.0123, 0.3145, 0.913], ["Al", 0.6654, 0.9988, 0.6494], ["O", 0.0131, 0.1451, 0.8551], ["O", 0.4118, 0.752, 0.8462], ["Zr", 0.1343, 0.5081, 0.9318], ["O", 0.8104, 0.023, 0.9137], ["Al", 0.9615, 0.8498, 0.7371], ["O", 0.3382, 0.2719, 0.6929], ["Zr", 0.3174, 0.0963, 0.7163], ["O", 0.4885, 0.996, 0.9583], ["O", 0.1813, 0.8256, 0.6351], ["O", 0.3435, 0.366, 0.8019], ["O", 0.716, 0.9339, 0.8543], ["Al", 0.2679, 0.5191, 0.7259], ["O", 0.6769, 0.5933, 0.8288], ["Zr", 0.8214, 0.4803, 0.9346], ["O", 0.6317, 0.9995, 0.6858], ["O", 0.0011, 0.9674, 0.6369], ["O", 0.5558, 0.081, 0.8436], ["O", 0.5663, 0.9834, 0.9016], ["Zr", 0.4691, 0.8162, 0.7105], ["O", 0.8547, 0.7648, 0.768], ["Zr", 0.7034, 0.3634, 0.7202], ["O", 0.5803, 0.5189, 0.7786], ["Zr", 0.3218, 0.9046, 0.9265], ["Zr", 0.2486, 0.8122, 0.7622], ["O", 0.1516, 0.3205, 0.9596], ["O", 0.0985, 0.416, 0.6613], ["O", 0.6605, 0.4521, 0.6862], ["Zr", 0.4774, 0.3169, 0.664], ["O", 0.8429, 0.6695, 0.6379], ["O", 0.1405, 0.892, 0.7424], ["O", 0.7232, 0.1985, 0.7341], ["Zr", 0.7442, 0.2719, 0.8232], ["O", 0.2355, 0.5393, 0.809], ["O", 0.501, 0.3474, 0.8996], ["Zr", 0.6158, 0.4948, 0.8689], ["O", 0.7902, 0.246, 0.8662], ["O", 0.5856, 0.7472, 0.6923], ["O", 0.3224, 0.5999, 0.6895], ["Zr", 0.0049, 0.8342, 0.6651], ["O", 0.5038, 0.2643, 0.7393], ["Al", 0.8928, 0.9661, 0.8481], ["O", 0.8487, 0.1542, 0.9631], ["O", 0.2093, 0.3928, 0.7603], ["Zr", 0.0759, 0.5734, 0.823], ["O", 0.9908, 0.5219, 0.631], ["Zr", 0.5752, 0.0888, 0.7652], ["Zr", 0.8061, 0.948, 0.7789], ["Zr", 0.3512, 0.6134, 0.8765], ["O", 0.4445, 0.5158, 0.8561], ["O", 0.3064, 0.7206, 0.9118], ["O", 0.0011, 0.9787, 0.9605], ["O", 0.9155, 0.1524, 0.7029], ["Zr", 0.4757, 0.6673, 0.9398], ["O", 0.0986, 0.687, 0.7884], ["Zr", 0.146, 0.338, 0.8007], ["O", 0.3354, 0.6575, 0.6329], ["O", 0.9161, 0.8137, 0.7016], ["O", 0.5189, 0.9989, 0.6324], ["O", 0.3602, 0.1592, 0.6342], ["Zr", 0.9828, 0.729, 0.8836], ["O", 0.3013, 0.6883, 0.7397], ["Zr", 0.986, 0.2935, 0.8695], ["O", 0.4842, 0.4853, 0.6377], ["Zr", 0.5701, 0.1779, 0.8824], ["O", 0.7083, 0.0706, 0.7971], ["O", 0.0094, 0.5684, 0.9114], ["O", 0.0945, 0.3913, 0.7173], ["O", 0.6268, 0.3385, 0.852], ["O", 0.3461, 0.8278, 0.68], ["O", 0.9301, 0.9907, 0.7432], ["Al", 0.7426, 0.0703, 0.7147], ["O", 0.8839, 0.6789, 0.9583], ["Al", 0.6711, 0.9087, 0.8902], ["O", 0.3488, 0.1964, 0.961], ["O", 0.626, 0.8342, 0.9602], ["Al", 0.981, 0.3225, 0.6876], ["O", 0.8438, 0.3629, 0.689], ["O", 0.9825, 0.477, 0.9615], ["O", 0.7813, 0.573, 0.8972], ["Zr", 0.0586, 0.2047, 0.7384], ["O", 0.0189, 0.6507, 0.6779], ["O", 0.6642, 0.3528, 0.6342], ["Zr", 0.4836, 0.6481, 0.6589], ["O", 0.9114, 0.8469, 0.8694], ["O", 0.8583, 0.4887, 0.8149], ["Al", 0.0327, 0.8432, 0.949], ["Zr", 0.5483, 0.915, 0.8239], ["O", 0.082, 0.7051, 0.8522], ["O", 0.2002, 0.9757, 0.6835], ["Zr", 0.6815, 0.0847, 0.9375], ["Zr", 0.5021, 0.5797, 0.813], ["O", 0.3821, 0.0606, 0.9012], ["O", 0.1706, 0.1759, 0.9137], ["O", 0.8045, 0.4997, 0.7495], ["O", 0.6334, 0.8291, 0.6363], ["O", 0.4857, 0.5076, 0.9583], ["Zr", 0.4024, 0.3708, 0.7569], ["O", 0.2267, 0.1761, 0.7439], ["O", 0.3019, 0.6364, 0.9625], ["O", 0.6013, 0.7837, 0.7994], ["O", 0.1057, 0.8566, 0.9149], ["O", 0.8151, 0.1391, 0.6361], ["Zr", 0.7819, 0.5779, 0.7857], ["Zr", 0.353, 0.3148, 0.9299], ["O", 0.4182, 0.9182, 0.7898], ["O", 0.7058, 0.2589, 0.9186], ["O", 0.1869, 0.8549, 0.9634], ["O", 0.9039, 0.9495, 0.8119], ["Zr", 0.0077, 0.1455, 0.9349], ["Zr", 0.3563, 0.9863, 0.6564], ["O", 0.6227, 0.2521, 0.7902], ["O", 0.4786, 0.1471, 0.6842], ["O", 0.3171, 0.489, 0.9151]]}, "structure_after_r2scan": {"lattice_angstrom": [[9.567, 5.524, 0.0], [-9.567, 5.524, 0.0], [0.0, 0.0, 47.084]], "sites_fractional": [["Ga", 0.998, 0.5063, 0.5946], ["Ga", 0.168, 0.8352, 0.5977], ["Ga", 0.9986, 0.999, 0.5983], ["Ga", 0.1654, 0.3349, 0.5901], ["Ga", 0.3321, 0.6717, 0.5945], ["Ga", 0.3354, 0.1662, 0.5958], ["Ga", 0.4997, 0.5007, 0.5954], ["Ga", 0.6636, 0.835, 0.5971], ["Ga", 0.5021, 0.0041, 0.5949], ["Ga", 0.6665, 0.3376, 0.5955], ["Ga", 0.8366, 0.6733, 0.598], ["Ga", 0.8302, 0.1647, 0.5984], ["N", 0.1674, 0.6707, 0.5815], ["N", 0.3332, 0.0001, 0.5821], ["N", 0.167, 0.1678, 0.5831], ["N", 0.333, 0.5027, 0.582], ["N", 0.4999, 0.8357, 0.5816], ["N", 0.4976, 0.3353, 0.5818], ["N", 0.6662, 0.6692, 0.5837], ["N", 0.8329, 0.999, 0.5832], ["N", 0.6687, 0.1718, 0.5822], ["N", 0.8309, 0.5053, 0.5815], ["N", 0.003, 0.8357, 0.5829], ["N", 0.9971, 0.3344, 0.5835], ["Ga", 0.1669, 0.6683, 0.5407], ["Ga", 0.333, 0.9991, 0.541], ["Ga", 0.1664, 0.1646, 0.5408], ["Ga", 0.3347, 0.5016, 0.5401], ["Ga", 0.5008, 0.8342, 0.5406], ["Ga", 0.5, 0.3335, 0.5407], ["Ga", 0.6678, 0.6678, 0.5416], ["Ga", 0.8333, 0.9995, 0.5418], ["Ga", 0.6671, 0.1676, 0.5411], ["Ga", 0.8323, 0.5013, 0.5408], ["Ga", 0.0005, 0.8331, 0.5417], ["Ga", 0.9973, 0.333, 0.5407], ["N", 0.0, 0.5, 0.5271], ["N", 0.1667, 0.8333, 0.5271], ["N", 0.0, 0.0, 0.5271], ["N", 0.1667, 0.3333, 0.5271], ["N", 0.3333, 0.6667, 0.5271], ["N", 0.3333, 0.1667, 0.5271], ["N", 0.5, 0.5, 0.5271], ["N", 0.6667, 0.8333, 0.5271], ["N", 0.5, 0.0, 0.5271], ["N", 0.6667, 0.3333, 0.5271], ["N", 0.8333, 0.6667, 0.5271], ["N", 0.8333, 0.1667, 0.5271], ["Ga", 0.0, 0.5, 0.4856], ["Ga", 0.1667, 0.8333, 0.4856], ["Ga", 0.0, 0.0, 0.4856], ["Ga", 0.1667, 0.3333, 0.4856], ["Ga", 0.3333, 0.6667, 0.4856], ["Ga", 0.3333, 0.1667, 0.4856], ["Ga", 0.5, 0.5, 0.4856], ["Ga", 0.6667, 0.8333, 0.4856], ["Ga", 0.5, 0.0, 0.4856], ["Ga", 0.6667, 0.3333, 0.4856], ["Ga", 0.8333, 0.6667, 0.4856], ["Ga", 0.8333, 0.1667, 0.4856], ["N", 0.1667, 0.6667, 0.472], ["N", 0.3333, 1.0, 0.472], ["N", 0.1667, 0.1667, 0.472], ["N", 0.3333, 0.5, 0.472], ["N", 0.5, 0.8333, 0.472], ["N", 0.5, 0.3333, 0.472], ["N", 0.6667, 0.6667, 0.472], ["N", 0.8333, 1.0, 0.472], ["N", 0.6667, 0.1667, 0.472], ["N", 0.8333, 0.5, 0.472], ["N", 0.0, 0.8333, 0.472], ["N", 1.0, 0.3333, 0.472], ["Ga", 0.1667, 0.6667, 0.4304], ["Ga", 0.3333, 1.0, 0.4304], ["Ga", 0.1667, 0.1667, 0.4304], ["Ga", 0.3333, 0.5, 0.4304], ["Ga", 0.5, 0.8333, 0.4304], ["Ga", 0.5, 0.3333, 0.4304], ["Ga", 0.6667, 0.6667, 0.4304], ["Ga", 0.8333, 1.0, 0.4304], ["Ga", 0.6667, 0.1667, 0.4304], ["Ga", 0.8333, 0.5, 0.4304], ["Ga", 0.0, 0.8333, 0.4304], ["Ga", 1.0, 0.3333, 0.4304], ["N", 0.0, 0.5, 0.4168], ["N", 0.1667, 0.8333, 0.4168], ["N", 0.0, 0.0, 0.4168], ["N", 0.1667, 0.3333, 0.4168], ["N", 0.3333, 0.6667, 0.4168], ["N", 0.3333, 0.1667, 0.4168], ["N", 0.5, 0.5, 0.4168], ["N", 0.6667, 0.8333, 0.4168], ["N", 0.5, 0.0, 0.4168], ["N", 0.6667, 0.3333, 0.4168], ["N", 0.8333, 0.6667, 0.4168], ["N", 0.8333, 0.1667, 0.4168], ["Ga", 0.0, 0.5, 0.3753], ["Ga", 0.1667, 0.8333, 0.3753], ["Ga", 0.0, 0.0, 0.3753], ["Ga", 0.1667, 0.3333, 0.3753], ["Ga", 0.3333, 0.6667, 0.3753], ["Ga", 0.3333, 0.1667, 0.3753], ["Ga", 0.5, 0.5, 0.3753], ["Ga", 0.6667, 0.8333, 0.3753], ["Ga", 0.5, 0.0, 0.3753], ["Ga", 0.6667, 0.3333, 0.3753], ["Ga", 0.8333, 0.6667, 0.3753], ["Ga", 0.8333, 0.1667, 0.3753], ["N", 0.1667, 0.6667, 0.3617], ["N", 0.3333, 1.0, 0.3617], ["N", 0.1667, 0.1667, 0.3617], ["N", 0.3333, 0.5, 0.3617], ["N", 0.5, 0.8333, 0.3617], ["N", 0.5, 0.3333, 0.3617], ["N", 0.6667, 0.6667, 0.3617], ["N", 0.8333, 1.0, 0.3617], ["N", 0.6667, 0.1667, 0.3617], ["N", 0.8333, 0.5, 0.3617], ["N", 0.0, 0.8333, 0.3617], ["N", 1.0, 0.3333, 0.3617], ["H", 0.3333, 1.0, 0.34], ["H", 0.1667, 0.1667, 0.34], ["H", 0.3333, 0.5, 0.34], ["H", 0.5, 0.8333, 0.34], ["H", 0.6667, 0.6667, 0.34], ["H", 0.6667, 0.1667, 0.34], ["H", 0.8333, 0.5, 0.34], ["H", 0.0, 0.8333, 0.34], ["H", 1.0, 0.3333, 0.34], ["Ga", 0.9989, 0.4977, 0.0005], ["Ga", 0.1734, 0.8348, 0.002], ["Ga", 0.9992, 0.9966, 0.0003], ["Ga", 0.1654, 0.3304, 0.9984], ["Ga", 0.3303, 0.6617, 0.001], ["Ga", 0.3348, 0.1675, 0.9991], ["Ga", 0.5005, 0.4962, 0.9984], ["Ga", 0.6652, 0.8317, 1.0], ["Ga", 0.4966, 0.9964, 0.9997], ["Ga", 0.6696, 0.3295, 0.0002], ["Ga", 0.8362, 0.6637, 0.9992], ["Ga", 0.8362, 0.1656, 0.0022], ["N", 0.1658, 0.6644, 0.0141], ["N", 0.3365, 0.0033, 0.0142], ["N", 0.1655, 0.1646, 0.013], ["N", 0.3335, 0.4951, 0.0131], ["N", 0.4967, 0.8307, 0.0137], ["N", 0.5041, 0.3336, 0.013], ["N", 0.6687, 0.6639, 0.0123], ["N", 0.8332, 0.9957, 0.014], ["N", 0.6654, 0.1607, 0.0138], ["N", 0.8337, 0.4987, 0.0139], ["N", 0.0015, 0.8309, 0.0135], ["N", 0.0025, 0.3337, 0.014], ["Ga", 0.1665, 0.6662, 0.0554], ["Ga", 0.3345, 0.0014, 0.0553], ["Ga", 0.1667, 0.1668, 0.0546], ["Ga", 0.3333, 0.4987, 0.0547], ["Ga", 0.4996, 0.8335, 0.055], ["Ga", 0.5006, 0.3338, 0.0546], ["Ga", 0.6668, 0.6658, 0.0544], ["Ga", 0.8333, 0.999, 0.0553], ["Ga", 0.6659, 0.1657, 0.0552], ["Ga", 0.8334, 0.5001, 0.0551], ["Ga", 0.9997, 0.8329, 0.0551], ["Ga", 0.0012, 0.3338, 0.0552], ["N", 0.0, 0.5, 0.0688], ["N", 0.1667, 0.8333, 0.0688], ["N", 0.0, 0.0, 0.0688], ["N", 0.1667, 0.3333, 0.0688], ["N", 0.3333, 0.6667, 0.0688], ["N", 0.3333, 0.1667, 0.0688], ["N", 0.5, 0.5, 0.0688], ["N", 0.6667, 0.8333, 0.0688], ["N", 0.5, 0.0, 0.0688], ["N", 0.6667, 0.3333, 0.0688], ["N", 0.8333, 0.6667, 0.0688], ["N", 0.8333, 0.1667, 0.0688], ["Ga", 0.0, 0.5, 0.1103], ["Ga", 0.1667, 0.8333, 0.1103], ["Ga", 0.0, 0.0, 0.1103], ["Ga", 0.1667, 0.3333, 0.1103], ["Ga", 0.3333, 0.6667, 0.1103], ["Ga", 0.3333, 0.1667, 0.1103], ["Ga", 0.5, 0.5, 0.1103], ["Ga", 0.6667, 0.8333, 0.1103], ["Ga", 0.5, 0.0, 0.1103], ["Ga", 0.6667, 0.3333, 0.1103], ["Ga", 0.8333, 0.6667, 0.1103], ["Ga", 0.8333, 0.1667, 0.1103], ["N", 0.1667, 0.6667, 0.1239], ["N", 0.3333, 1.0, 0.1239], ["N", 0.1667, 0.1667, 0.1239], ["N", 0.3333, 0.5, 0.1239], ["N", 0.5, 0.8333, 0.1239], ["N", 0.5, 0.3333, 0.1239], ["N", 0.6667, 0.6667, 0.1239], ["N", 0.8333, 1.0, 0.1239], ["N", 0.6667, 0.1667, 0.1239], ["N", 0.8333, 0.5, 0.1239], ["N", 0.0, 0.8333, 0.1239], ["N", 1.0, 0.3333, 0.1239], ["Ga", 0.1667, 0.6667, 0.1655], ["Ga", 0.3333, 1.0, 0.1655], ["Ga", 0.1667, 0.1667, 0.1655], ["Ga", 0.3333, 0.5, 0.1655], ["Ga", 0.5, 0.8333, 0.1655], ["Ga", 0.5, 0.3333, 0.1655], ["Ga", 0.6667, 0.6667, 0.1655], ["Ga", 0.8333, 1.0, 0.1655], ["Ga", 0.6667, 0.1667, 0.1655], ["Ga", 0.8333, 0.5, 0.1655], ["Ga", 0.0, 0.8333, 0.1655], ["Ga", 1.0, 0.3333, 0.1655], ["N", 0.0, 0.5, 0.1791], ["N", 0.1667, 0.8333, 0.1791], ["N", 0.0, 0.0, 0.1791], ["N", 0.1667, 0.3333, 0.1791], ["N", 0.3333, 0.6667, 0.1791], ["N", 0.3333, 0.1667, 0.1791], ["N", 0.5, 0.5, 0.1791], ["N", 0.6667, 0.8333, 0.1791], ["N", 0.5, 0.0, 0.1791], ["N", 0.6667, 0.3333, 0.1791], ["N", 0.8333, 0.6667, 0.1791], ["N", 0.8333, 0.1667, 0.1791], ["Ga", 0.0, 0.5, 0.2206], ["Ga", 0.1667, 0.8333, 0.2206], ["Ga", 0.0, 0.0, 0.2206], ["Ga", 0.1667, 0.3333, 0.2206], ["Ga", 0.3333, 0.6667, 0.2206], ["Ga", 0.3333, 0.1667, 0.2206], ["Ga", 0.5, 0.5, 0.2206], ["Ga", 0.6667, 0.8333, 0.2206], ["Ga", 0.5, 0.0, 0.2206], ["Ga", 0.6667, 0.3333, 0.2206], ["Ga", 0.8333, 0.6667, 0.2206], ["Ga", 0.8333, 0.1667, 0.2206], ["N", 0.1667, 0.6667, 0.2342], ["N", 0.3333, 1.0, 0.2342], ["N", 0.1667, 0.1667, 0.2342], ["N", 0.3333, 0.5, 0.2342], ["N", 0.5, 0.8333, 0.2342], ["N", 0.5, 0.3333, 0.2342], ["N", 0.6667, 0.6667, 0.2342], ["N", 0.8333, 1.0, 0.2342], ["N", 0.6667, 0.1667, 0.2342], ["N", 0.8333, 0.5, 0.2342], ["N", 0.0, 0.8333, 0.2342], ["N", 1.0, 0.3333, 0.2342], ["H", 0.3333, 1.0, 0.2559], ["H", 0.1667, 0.1667, 0.2559], ["H", 0.3333, 0.5, 0.2559], ["H", 0.5, 0.8333, 0.2559], ["H", 0.6667, 0.6667, 0.2559], ["H", 0.6667, 0.1667, 0.2559], ["H", 0.8333, 0.5, 0.2559], ["H", 0.0, 0.8333, 0.2559], ["H", 1.0, 0.3333, 0.2559], ["Zr", 0.1681, 0.6447, 0.6629], ["O", 0.9852, 0.251, 0.7852], ["O", 0.947, 0.4021, 0.8275], ["O", 0.4285, 0.6082, 0.7378], ["Zr", 0.8299, 0.521, 0.6575], ["O", 0.383, 0.0364, 0.7413], ["O", 0.629, 0.9613, 0.7427], ["O", 0.7058, 0.3227, 0.9623], ["O", 0.5545, 0.7424, 0.9005], ["O", 0.1642, 0.4736, 0.8572], ["O", 0.0153, 0.3125, 0.9123], ["Al", 0.6605, 0.0, 0.6502], ["O", 0.9794, 0.1786, 0.8563], ["O", 0.4228, 0.7284, 0.8416], ["Zr", 0.1377, 0.5032, 0.932], ["O", 0.7912, 0.0404, 0.9148], ["Al", 0.9499, 0.9112, 0.7349], ["O", 0.3274, 0.3018, 0.6873], ["Zr", 0.3022, 0.1505, 0.7173], ["O", 0.4901, 0.001, 0.9594], ["O", 0.1936, 0.8478, 0.6372], ["O", 0.3458, 0.4493, 0.8049], ["O", 0.6898, 0.9477, 0.856], ["Al", 0.2449, 0.5635, 0.7308], ["O", 0.6958, 0.6401, 0.841], ["Zr", 0.8312, 0.482, 0.9332], ["O", 0.6305, 0.0045, 0.6869], ["O", 0.0161, 0.9942, 0.636], ["O", 0.4916, 0.056, 0.8468], ["O", 0.5454, 0.9943, 0.9054], ["Zr", 0.4786, 0.8114, 0.7126], ["O", 0.8241, 0.8066, 0.7616], ["Zr", 0.664, 0.37, 0.7164], ["O", 0.5893, 0.5554, 0.7829], ["Zr", 0.3215, 0.9027, 0.9266], ["Zr", 0.2226, 0.8544, 0.7609], ["O", 0.1497, 0.3215, 0.9588], ["O", 0.0825, 0.441, 0.6651], ["O", 0.6495, 0.4799, 0.6826], ["Zr", 0.473, 0.3347, 0.6605], ["O", 0.8453, 0.6959, 0.6374], ["O", 0.124, 0.95, 0.7417], ["O", 0.6895, 0.2129, 0.7342], ["Zr", 0.7215, 0.2988, 0.8219], ["O", 0.178, 0.6045, 0.8019], ["O", 0.4892, 0.339, 0.9016], ["Zr", 0.6072, 0.4992, 0.873], ["O", 0.7509, 0.2318, 0.8612], ["O", 0.5849, 0.7463, 0.691], ["O", 0.3134, 0.6107, 0.6914], ["Zr", 0.0115, 0.8666, 0.6656], ["O", 0.4846, 0.3341, 0.7374], ["Al", 0.871, 0.9998, 0.8498], ["O", 0.8437, 0.1565, 0.9634], ["O", 0.2095, 0.4512, 0.7631], ["Zr", 0.0198, 0.6169, 0.8174], ["O", 0.9928, 0.5513, 0.6311], ["Zr", 0.5526, 0.0957, 0.7667], ["Zr", 0.7923, 0.9709, 0.7823], ["Zr", 0.3405, 0.6076, 0.8761], ["O", 0.442, 0.5133, 0.8602], ["O", 0.2807, 0.7098, 0.9094], ["O", 0.9921, 0.9733, 0.9604], ["O", 0.9064, 0.1937, 0.708], ["Zr", 0.4845, 0.6637, 0.9403], ["O", 0.0285, 0.7317, 0.7825], ["Zr", 0.1431, 0.4152, 0.8072], ["O", 0.3224, 0.6625, 0.6336], ["O", 0.9159, 0.8769, 0.6992], ["O", 0.5159, 0.0078, 0.6341], ["O", 0.3658, 0.1646, 0.6341], ["Zr", 0.9525, 0.7621, 0.8823], ["O", 0.2733, 0.7351, 0.7381], ["Zr", 0.9566, 0.326, 0.8707], ["O", 0.4741, 0.4957, 0.6353], ["Zr", 0.5414, 0.1759, 0.8815], ["O", 0.6873, 0.0854, 0.7999], ["O", 0.9878, 0.5218, 0.9068], ["O", 0.0705, 0.4406, 0.7222], ["O", 0.6058, 0.345, 0.8515], ["O", 0.3547, 0.8436, 0.6829], ["O", 0.9259, 0.0492, 0.7477], ["Al", 0.7297, 0.0952, 0.7162], ["O", 0.8763, 0.6694, 0.9595], ["Al", 0.6517, 0.9244, 0.8923], ["O", 0.3449, 0.1922, 0.9612], ["O", 0.632, 0.8153, 0.9619], ["Al", 0.9667, 0.3582, 0.6919], ["O", 0.8204, 0.3801, 0.6882], ["O", 0.9975, 0.4969, 0.9611], ["O", 0.7797, 0.5894, 0.9006], ["Zr", 0.0473, 0.2625, 0.745], ["O", 0.013, 0.6775, 0.6789], ["O", 0.6666, 0.3736, 0.6333], ["Zr", 0.4676, 0.6484, 0.6589], ["O", 0.9061, 0.903, 0.8747], ["O", 0.8107, 0.5074, 0.8076], ["Al", 0.0242, 0.8367, 0.9497], ["Zr", 0.5224, 0.9228, 0.8242], ["O", 0.0495, 0.7268, 0.8518], ["O", 0.2061, 0.0035, 0.6847], ["Zr", 0.6799, 0.1285, 0.9391], ["Zr", 0.5313, 0.6243, 0.8199], ["O", 0.3556, 0.0568, 0.9033], ["O", 0.1556, 0.1622, 0.9145], ["O", 0.7936, 0.5269, 0.7405], ["O", 0.6218, 0.8293, 0.6362], ["O", 0.4889, 0.499, 0.9585], ["Zr", 0.402, 0.4442, 0.76], ["O", 0.2223, 0.2464, 0.7429], ["O", 0.3132, 0.6442, 0.9617], ["O", 0.6046, 0.8119, 0.7997], ["O", 0.081, 0.835, 0.9151], ["O", 0.8091, 0.1368, 0.6359], ["Zr", 0.7946, 0.6216, 0.7743], ["Zr", 0.3355, 0.3038, 0.9302], ["O", 0.3921, 0.9225, 0.7901], ["O", 0.7094, 0.2814, 0.9118], ["O", 0.1832, 0.8542, 0.9629], ["O", 0.8936, 0.9708, 0.8145], ["Zr", 0.9897, 0.1383, 0.9337], ["Zr", 0.3657, 0.005, 0.6616], ["O", 0.5853, 0.2526, 0.7902], ["O", 0.4839, 0.185, 0.6878], ["O", 0.3165, 0.4893, 0.915]]}, "definitions": "The barrier for holes is the channel's valence edge less the insulator's, and that for electrons is the insulator's conduction edge less the channel's. By our own rule, the glass's valence edge passes over one filled level for every 20 anions, which in oxides usually puts it 0.2 to 0.7 eV under the highest, and with nitrogen can put it further. Its conduction edge passes over up to as many empty levels that are spread over fewer than ten atoms.", "run_times": ["r²SCAN and HSE06 on the channel's crystal (4 atoms): 11 s on 16 vCPUs (Intel Xeon).", "melt, quench and vibrations of the glass with PET-MAD, 6 runs (116 atoms): 927 to 3,151 s each on 4 vCPUs (AMD EPYC, Intel Xeon).", "r²SCAN relaxation of the glass in the DFT code, 6 runs (116 atoms): 116 to 660 s each on 16 vCPUs (AMD EPYC, Intel Xeon).", "levels of the glass in the DFT code, once with HSE06 and twice with dielectric-dependent PBE0, 6 runs (116 atoms): 345 to 671 s each on 16 vCPUs (AMD EPYC, Intel Xeon).", "melt and quench of the insulator on the channel with PET-MAD, 10 runs (293 atoms): 1,340 to 3,391 s each on 16 vCPUs (AMD EPYC, Intel Xeon).", "r²SCAN relaxation of the stack in the DFT code, 10 runs (383 atoms): 387 to 665 s each on 16 vCPUs (AMD EPYC, Intel Xeon)."]}